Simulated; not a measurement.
{"property": "XPS core-level shifts at a defect", "host": "hafnon, HfSiO₄", "formula": "HfSiO4", "space_group": "I4_1/amd", "defect": "a vacancy of O next to a vacancy of O", "symbol": "v_O–v_O(+2)", "charge": 2, "series": ["Core-level shifts of the host's atoms around native defects in hafnon, HfSiO₄"], "method": "Every value is calculated by DFT, and not measured, in the plane-wave PAW program VASP 6.6.1. The cell has 180 sites, on a lattice from r²SCAN in our DFT code, with one mean-value k-point, a cutoff of 410 eV and the PAW files Hf_sv_GW, O and Si_GW. The start is the lowest state of this charge in an earlier search of many sites, shapes and spins, in r²SCAN and HSE06. Its relaxation is in the meta-GGA r²SCAN, as a closed shell. That state's bonds, charges and core levels are used to choose at most three atoms, within 5.5 Å of the defect. On that structure, r²SCAN, the screened hybrid HSE06 and the GGA PBEsol give each one's binding energy as the difference of two total energies (ΔSCF), without and with a whole core hole. Its electron leaves the cell, the valence electrons relax, and the atoms and the other core electrons are held. The hole has no spin, and there is no spin–orbit coupling. Such an energy holds a constant of the PAW file, so only its shift is given, from a reference in the same supercell. Our own code aligns each cell with the perfect one by its far atoms' core levels, and takes out the potential of a charged defect's images, as Kumagai and Oba's point charges (Phys. Rev. B 89, 195205) in the crystal's calculated static permittivity. Bader charges are from critic2, with the smooth valence density summed in the whole density's basins, so they can differ from all-electron ones. The warm-ups start from neutral atoms' density, which in a charged cell draws a harmless warning from VASP's mixer (BRMIX).", "definitions": "A positive shift is to a higher binding energy. It's that between two peaks of one sample, with one Fermi level, in the limit of few defects. A defect that moves the Fermi level also moves all the peaks together, which isn't counted. A charged defect's own potential is counted, with no screening by free carriers or by a nearby defect of the other sign. The initial-state part is from the Kohn–Sham core level in the ground state, and the screening part is the rest, which is negative where the electrons screen the hole better than at the reference. The final state is the one that an SCF with a closed shell reached, and there are no satellites, widths or intensities. Few atoms lie beside a dilute defect, so a shift doesn't show that its peak could be seen. A small v is a vacancy.", "lab_check": "This method missed its lab check, whose mark was a mean miss of 25%. On 36 shifts of a host's atom with one or two known bonds changed, r²SCAN's mean miss was 0.63 eV, or 56% of the measured shifts' mean size (59% in HSE06 and 52% in PBEsol). Of the 34 that were measured at 0.3 eV or more, it gave 33 the right sign and 1 almost no shift, but it gave the smaller shift of Si–H in silicon the wrong sign. All are lines of O, C, Si, Ge or As, so no metal's line was checked, and none was measured at a lone defect in a bulk crystal. They are of the same bond at a surface, at an interface or in a film, where its strain, screening and charge differ. Our shift was too large in 13 of the 14 where our defect was charged (mostly O–H), and too small in 15 of the 22 where it was neutral. On 6 shifts between two forms of a guest, mostly in heavily doped or implanted samples, r²SCAN's mean miss was 2.55 eV (89%), with every sign right. Most of that miss is from two shifts in SiO₂ between forms of opposite charge, which it made about 2.5 times too large.", "known_error": "In our tests in r²SCAN, a cell about twice as large moved 35 shifts at 16 charged defects by a mean 0.02 eV (1.5% of their mean size) and at most 0.08, and 12 shifts at 6 neutral ones by a mean 0.04 eV (6%) and at most 0.15, at a deep defect in silicon. A cutoff of 600 eV with harder PAW files for the light elements moved 20 shifts by a mean 0.01 eV (0.7%). Like atoms' core levels in the perfect cells differ by up to 0.04 eV, and mostly by under 0.01, so a shift of under 0.1 eV means little. Searching 61 defects again, with three times the random moves, found a lower state at 7 of their 183 stable charges (4%).", "notes": ["Any electrons in the empty site are counted in its neighbours' Bader charges, and can be shared out unevenly among like atoms, so only their sum is reliable.", "In our tests on a few gas molecules, this PAW file for Hf, with its frozen core, made Hf 4f shifts from the HfO₂ molecule's line about 0.3 eV (19%) larger than all-electron ΔSCF's in PySCF.", "In our tests on a few gas molecules, the frozen core of this PAW file for Si made Si 2p shifts about 10% larger than all-electron ΔSCF's in PySCF with bonds to F or Cl, and about 20% with bonds to O."], "lines": [{"line": "Hf 4f", "atom": "Hf6", "which": "the Hf whose bonds the defect changes most, or one of several such, which is on or near a site of its own, 2.4 Å from the nearest part of the defect", "neighbours_in_r²SCAN": "6 O at 2.09 to 2.15 Å", "Bader_charge_in_r²SCAN_e": 2.66, "against": "the line of Hf in the perfect crystal", "shift_eV": {"r²SCAN": 0.73, "HSE06": 0.77, "PBEsol": 0.71}, "agreement_between_methods": "The three methods agree on the sign. They span 0.06 eV, or 8% of their mean size.", "parts_in_r²SCAN_eV": {"initial_state": 0.82, "screening": -0.09}, "alignment_and_images_included_in_r²SCAN_eV": 0.47, "reference_sites_in_r²SCAN": [{"neighbours": "8 O at 2.12 to 2.26 Å", "Bader_charge_e": 2.74}]}, {"line": "O 1s", "atom": "O5", "which": "of the O at and around the defect, the one with the largest initial-state shift, which is on or near a site of its own, 2.4 Å from the nearest part of the defect", "neighbours_in_r²SCAN": "1 Si at 1.66 Å and 2 Hf at 2.09 to 2.27 Å", "Bader_charge_in_r²SCAN_e": -1.49, "against": "the line of O in the perfect crystal", "shift_eV": {"r²SCAN": 0.93, "HSE06": 0.96, "PBEsol": 0.89}, "agreement_between_methods": "The three methods agree on the sign. They span 0.07 eV, or 8% of their mean size.", "parts_in_r²SCAN_eV": {"initial_state": 1.04, "screening": -0.11}, "alignment_and_images_included_in_r²SCAN_eV": 0.46, "reference_sites_in_r²SCAN": [{"neighbours": "1 Si at 1.62 Å and 2 Hf at 2.12 to 2.26 Å", "Bader_charge_e": -1.48}]}, {"line": "Si 2p", "atom": "Si1", "which": "the Si whose bonds the defect changes most, or one of several such, which is on or near a site of its own, 1.6 Å from the nearest part of the defect", "neighbours_in_r²SCAN": "2 O at 1.61 Å", "Bader_charge_in_r²SCAN_e": 1.63, "against": "the line of Si in the perfect crystal", "shift_eV": {"r²SCAN": 0.37, "HSE06": 0.55, "PBEsol": 0.48}, "agreement_between_methods": "The three methods agree on the sign. They span 0.18 eV, or 39% of their mean size.", "parts_in_r²SCAN_eV": {"initial_state": 0.81, "screening": -0.44}, "alignment_and_images_included_in_r²SCAN_eV": 0.48, "reference_sites_in_r²SCAN": [{"neighbours": "4 O at 1.62 Å", "Bader_charge_e": 3.19}]}], "structure_in_r²SCAN": {"shape": "A 3-fold site of O is empty. A 3-fold site of O is empty. The two empty sites are 2.43 Å apart.", "largest_force_eV_per_Å": 0.02, "triplet_above_the_closed_shell_at_this_structure_and_k_point_eV": 2.39, "nearest_and_most_shifted_atoms": {"columns": "atom, x, y and z (Å from the defect's middle), Bader charge (e), and initial-state shift (eV; Hf 4f, O 1s and Si 2p) from its own site in the perfect crystal, or for one of the defect's own atoms from its reference", "rows": ["Si1 0.000 0.002 -1.072 +1.63 +0.81", "Hf2 -0.002 3.490 0.403 +2.69 +0.83", "Hf3 0.002 -3.491 0.403 +2.69 +0.83", "O4 0.002 -2.088 2.195 -1.49 +1.04", "O5 -0.002 2.088 2.195 -1.49 +1.04", "Hf6 0.000 0.000 2.064 +2.66 +0.82", "O7 -1.217 0.003 -2.127 -1.48 +0.90", "O8 1.217 -0.002 -2.127 -1.48 +0.90", "O9 -1.188 -3.226 -1.445 -1.48 +0.79", "O10 1.188 3.226 -1.445 -1.48 +0.79", "O11 1.194 -3.225 -1.445 -1.48 +0.79", "O12 -1.194 3.225 -1.445 -1.48 +0.79", "O13 -1.997 -0.001 1.449 -1.49 +0.76", "O14 1.997 0.000 1.449 -1.49 +0.76", "O15 2.056 3.298 0.829 -1.48 +0.54", "O16 -2.056 -3.299 0.829 -1.48 +0.54", "O17 1.206 0.001 3.838 -1.47 +0.85", "O18 -1.206 0.000 3.838 -1.47 +0.85", "O19 -0.004 5.438 -0.006 -1.44 +0.93", "O20 0.005 -5.438 -0.006 -1.44 +0.93"]}, "primitive_cell_Å": ["3.2906 3.2906 2.9854", "-3.2906 -3.2906 2.9854", "3.2906 -3.2906 -2.9854"], "supercell_matrix": [[3, 1, 1], [-1, 0, 2], [-2, -3, -2]], "nearest_image_Å": 13.7}, "run_times": ["r²SCAN relaxation in VASP, with core levels and a triplet's single point (178 atoms): 1,339 s on 16 vCPUs (AMD EPYC).", "r²SCAN relaxation of the perfect cell in VASP, with core levels (180 atoms): 632 s on 16 vCPUs (AMD EPYC).", "r²SCAN single point in VASP, and its Bader charges in critic2, 2 runs (178 to 180 atoms): 389 to 793 s each on 16 vCPUs (AMD EPYC, Intel Xeon).", "r²SCAN single points without a core hole and with each, in VASP, from a semilocal warm-up, 4 runs (178 to 180 atoms): 908 to 1,249 s each on 16 vCPUs (AMD EPYC).", "HSE06 single point without a core hole, in VASP, from a semilocal warm-up, 2 runs (178 to 180 atoms): 2,858 to 3,072 s each on 16 vCPUs (AMD EPYC).", "HSE06 single point with a core hole, in VASP, from a semilocal warm-up, 6 runs (178 to 180 atoms): 1,934 to 2,689 s each on 16 vCPUs (AMD EPYC, Intel Xeon).", "PBEsol single points without a core hole and with each, in VASP, from a semilocal warm-up, 4 runs (178 to 180 atoms): 298 to 796 s each on 16 vCPUs (AMD EPYC).", "PBEsol single point without a core hole, in VASP, from a semilocal warm-up (180 atoms): 259 s on 16 vCPUs (AMD EPYC)."]}